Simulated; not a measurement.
{"step": "Si–F → bare Si + F in a nearby bond, in a cell of charge +1", "site": "a dangling bond on Si, backed by two Si and one O", "place": "0.5 Å into the Si from interface 4, the lower (001) face of Si under SiO₂", "stack": "HfO₂/SiO₂ on Si(001)", "series": ["F that leaves one passivated site, to end in a nearby bond (at H114, a dangling bond on Si, backed by two Si and one O) in a stack of HfO₂/SiO₂ on Si(001), by the charge"], "model": "The clean cell has 289 atoms and is 10.9 × 10.9 Å in the plane. It repeats 16 Å of Si, 6 Å of amorphous SiO₂, 10 Å of amorphous HfO₂ and 6 Å of amorphous SiO₂, with no vacuum. The cell is a periodic stack of 16 Å of Si(001), at its own r²SCAN lattice in the plane, and 10 Å of amorphous HfO₂, of about 9.5 g/cm³, with 6 Å of amorphous SiO₂ between them on each side. The channel's two faces have 24 Si–O and 4 Si–H bonds, and 2 Si–Si between their own atoms. The film has just enough oxygen to close every shell. The learned potentials NEP89 and PET-MAD melted the film and cooled it over about 160 ps, with restraints that kept the faces' chosen bonds, the layers and a small dipole, and kept it from crystallising. It was chosen from several such quenches for a clean gap and a weak field in the channel, in r²SCAN. r²SCAN made and undid 24 defects in it, to let it settle, and relaxed its atoms and its period. A real interface has many local structures, and this is only one model.", "method": "Plane-wave PAW DFT in our DFT code, with waves that fade out about a cutoff of 510 eV and end at 561, the one k-point (¼, ¼, ¼) and 0.01 eV of Gaussian smearing. A model of springs sketched routes for this step, with its possible partners and the sides from which they meet. A learned potential followed those, and proposed 4 routes. The meta-GGA r²SCAN took a single point at each one's top, and relaxed the ends of the lowest 3, with all atoms free in a fixed lattice. It ran a climbing-image nudged elastic band of five inner images on 1 of them. That path dipped under an end, so it was run again from the dip. The screened hybrid HSE06 then relaxed that route's ends and band again. The values in the double range-separated hybrid HISS are single points on HSE06's structures. A charge's periodic images are removed by this study's own solution of Komsa and Pasquarello's model for layered dielectrics. A band edge is the bulk's in the same functional, lined up by the potential in its layer. Every functional's start, top and end were solved with a search for lower electronic states. This is one step at one site of one model, and another mechanism can be lower. The energies have no vibrations, tunnelling or temperature.", "known_errors": "Against 10 measured activation energies of H₂'s reaction with dangling bonds and of the H's loss, with zero-point terms, HSE06 was 0.35 eV off on average (16% of their size). That missed our marks, but beat predicting no change between like cases. The others' mean misses were: HISS 0.36 eV (17%), r²SCAN 0.39 eV (18%). At the Si and Ge of a channel, its barriers counted from H₂ in the gas were on average 0.33 eV too low (21%), and its energies to free an H atom 0.48 eV too high (18%). Some of the measured barriers count from H₂ dissolved in the oxide, which could move that first error by 0.1 eV (6%) either way. Those are all in Si, SiGe, SiC or SiO₂, and no other material's, passivant's or step's energy was checked. This stack's HSE06 barrier for holes from Si into amorphous SiO₂, as a mean over its interfaces, is 0.61 eV (14%) under the median of 4 laboratories' measurements. This stack's HSE06 barrier for holes from amorphous HfO₂ into amorphous SiO₂, as a mean over its interfaces, is 0.54 eV (53%) under the median of 2 laboratories' measurements. This stack's HSE06 barrier for electrons from the valence edge of Si into amorphous SiO₂, as a mean over its interfaces, is 0.63 eV (15%) under the median of 2 laboratories' measurements. In 162 cases drawn at random, a wider search from another seed found a top over 0.1 eV lower in r²SCAN for 11, by up to 1.05 eV (65% of its barrier). In 124 cases, VASP's r²SCAN barrier on the same structures differed by 0.01 eV on average (0.9%). A site alone was relaxed once from the clean stack's structure, with no search for lower forms. ", "notes": ["In HSE06, HISS and r²SCAN the start has a hole in the stack's own bands, or on atoms further from the site. Its energy then may depend on this thin cell, so no barrier or reaction energy uses it."], "conventions": "The reaction energy is the end's less the start's. Each is this route's own local minimum, with the reactants or the products side by side, and their lowest form can lie well under it. Atoms keep their numbers in the clean stack, but for added ones and the site's own H, which follow those, and z runs across the layers. Each near atom is given in one periodic image, so a bond may cross the cell's edge. An IAO charge is an atom's charge in our DFT code's intrinsic atomic orbitals. This thin cell's gap is wider than the bulk's, so it can hold a carrier on atoms that it would leave in a thick layer.", "bonds_in_HSE06": {"broken": ["Si1–Si10", "Si4–F290"], "formed": ["Si1–F290", "Si10–F290"]}, "reverse_barrier_eV": {"HSE06": 1.16, "HISS": 1.37, "r²SCAN": 0.95}, "eV over the neutral passivated site alone and a hole at the valence edge of Si": {"top": {"HSE06": 2.77, "HISS": 2.81, "r²SCAN": 2.67}, "end": {"HSE06": 1.61, "HISS": 1.44, "r²SCAN": 1.72}}, "paths": {"HSE06": {"distance_along_it_angstrom": [0.0, 1.26, 2.38, 3.49, 4.72, 6.01, 7.12], "uncorrected_energy_eV": [0.0, 0.52, 2.58, 2.04, 2.05, 1.69, 1.41], "lengths_angstrom": {"Si1–Si10": [2.4, 2.4, 2.35, 2.36, 2.53, 3.28, 3.26], "Si1–F290": [4.33, 3.32, 1.87, 1.61, 1.63, 1.6, 1.69], "Si4–F290": [1.59, 1.6, 2.03, 3.13, 3.17, 3.18, 3.11], "Si10–F290": [3.3, 2.99, 2.8, 3.02, 2.83, 2.73, 1.97]}}, "r²SCAN": {"distance_along_it_angstrom": [0.0, 0.81, 1.82, 2.58, 3.82, 4.87, 6.03], "uncorrected_energy_eV": [0.0, 0.18, 1.18, 2.61, 2.01, 1.81, 1.53], "lengths_angstrom": {"Si1–Si10": [2.41, 2.41, 2.43, 2.41, 2.56, 3.15, 3.27], "Si1–F290": [4.34, 3.78, 2.82, 1.91, 1.64, 1.61, 1.68], "Si4–F290": [1.6, 1.6, 1.64, 2.17, 3.16, 3.17, 3.12], "Si10–F290": [3.3, 3.13, 2.83, 2.73, 2.8, 2.75, 2.03]}}}, "rates": {"about": "Estimates as (kT/h) exp(−barrier/kT), with any zero-point term above, and with no entropy or tunnelling. They are for atoms that already lie as at that end, so the supply of a reactant isn't in them. A barrier under 0.15 eV has none, nor has a path with no top between its ends, or an end that is held or that lies over a dip. The isotope ratio is from the harmonic partition functions of the modes above. An error of 0.1 eV is a factor of 18 at 125 °C, and of 6 at 400 °C.", "reverse at 125 °C": {"log10_per_second": {"HSE06": -1.8, "HISS": -4.4, "r²SCAN": 0.9}, "spread_in_decades": 5.3}, "reverse at 400 °C": {"log10_per_second": {"HSE06": 4.5, "HISS": 2.9, "r²SCAN": 6.0}, "spread_in_decades": 3.1}}, "electrons_in_HSE06": {"gap of Si, eV": 1.13, "start": {"iao_charges": {"F290": -0.53, "Si4": 1.17, "Si1": 1.08, "Si10": -0.16}, "hirshfeld_spins": {"Si12": 0.02, "Si11": 0.02, "Si2": 0.01, "Si3": 0.01}}, "top": {"iao_charges": {"F290": -0.51, "Si4": 0.97, "Si1": 1.34, "Si10": -0.1}, "hirshfeld_spins": {"Si9": 0.36, "Si1": 0.09, "Si10": 0.06}, "localised orbitals over the valence edge of Si": [{"eV": 0.5, "spin": "down", "filling": 0.0, "largest_shares": {"Si9": 0.31, "Si1": 0.07, "Si10": 0.06}}]}, "end": {"iao_charges": {"F290": -0.47, "Si4": 0.57, "Si1": 1.46, "Si10": 0.32}, "hirshfeld_spins": {"Si4": 0.57, "Si10": 0.1}, "localised orbitals over the valence edge of Si": [{"eV": 0.73, "spin": "down", "filling": 0.0, "largest_shares": {"Si4": 0.34, "Si10": 0.17, "Si15": 0.05}}]}}, "ends_in_HSE06": {"start": [{"atom": "F290", "bonds_angstrom": {"Si4": 1.592}}, {"atom": "Si4", "bonds_angstrom": {"F290": 1.592, "O110": 1.616, "Si10": 2.337, "Si15": 2.348}, "bond_angles_degrees": [104.1, 104.2, 107.8, 111.4, 112.9, 115.4]}, {"atom": "Si1", "bonds_angstrom": {"O109": 1.624, "O111": 1.648, "Si9": 2.318, "Si10": 2.405}, "bond_angles_degrees": [95.5, 105.3, 107.5, 108.3, 108.7, 129.9]}, {"atom": "Si10", "bonds_angstrom": {"Si4": 2.337, "Si19": 2.361, "Si18": 2.381, "Si1": 2.405}, "bond_angles_degrees": [100.4, 102.4, 108.9, 109.8, 115.7, 119.7]}], "end": [{"atom": "F290", "bonds_angstrom": {"Si1": 1.687, "Si10": 1.967}, "bond_angles_degrees": [126.0]}, {"atom": "Si4", "bonds_angstrom": {"O110": 1.628, "Si10": 2.3, "Si15": 2.312}, "bond_angles_degrees": [103.3, 105.7, 108.2]}, {"atom": "Si1", "bonds_angstrom": {"O109": 1.603, "O111": 1.606, "F290": 1.687, "Si9": 2.274}, "bond_angles_degrees": [98.2, 103.6, 111.5, 111.6, 115.1, 115.2]}, {"atom": "Si10", "bonds_angstrom": {"F290": 1.967, "Si4": 2.3, "Si19": 2.328, "Si18": 2.333}, "bond_angles_degrees": [93.1, 94.2, 108.9, 117.0, 117.7, 120.5]}]}, "near_atoms_in_HSE06_angstrom": {"start": {"F290": [1.52, -0.99, -0.19], "Si1": [-1.65, 1.67, 1.08], "Si4": [0.85, -1.58, 1.12], "O109": [-0.39, 2.66, 0.86], "O110": [-0.22, -2.7, 0.67], "O111": [-2.45, 1.56, -0.36], "Si10": [-0.42, 0.0, 2.29], "O152": [1.9, 1.89, -1.75], "O194": [-0.82, 2.83, -1.91], "Si243": [-2.36, 2.26, -1.83], "Si2": [0.8, 3.78, 0.94], "O115": [3.85, 1.1, -0.21], "Si18": [1.03, 1.31, 3.64], "Si185": [3.51, 1.55, -1.72], "Si3": [-1.24, -3.92, 1.03], "Si15": [2.41, -2.77, 2.42], "Si19": [-1.71, -1.43, 3.66], "Si11": [-3.0, -2.81, 2.21], "Si9": [-3.14, 2.69, 2.53], "O199": [3.96, 0.38, -2.73], "Si29": [2.39, -0.04, 5.05], "Si20": [1.1, -4.16, 3.79], "Si7": [3.97, -3.99, 1.15], "Si17": [-1.68, 4.09, 3.73], "Si28": [-0.33, -2.77, 5.05], "H116": [-4.45, 3.94, -0.04], "Si6": [-4.94, 3.51, 1.28]}, "top, those over 0.1 Å from the start": {"F290": [0.0, 0.0, 0.0], "Si1": [-1.16, 1.23, 0.79], "Si4": [0.54, -1.4, 1.36], "O109": [-0.24, 2.53, 0.83], "O110": [-0.36, -2.56, 0.71], "O111": [-2.29, 1.4, -0.38], "Si10": [-0.56, 0.05, 2.74], "Si18": [1.07, 1.4, 3.77], "Si15": [2.38, -2.68, 2.3], "Si19": [-1.88, -1.51, 3.83]}, "end, those over 0.1 Å from the start": {"F290": [-1.37, 0.29, 1.24], "Si1": [-1.82, 1.89, 0.94], "Si4": [1.01, -1.7, 1.18], "O109": [-0.36, 2.53, 0.86], "O111": [-2.61, 1.8, -0.47], "Si10": [-0.11, -0.31, 2.62], "Si243": [-2.4, 2.39, -1.97], "Si18": [1.12, 1.34, 3.72], "Si15": [2.51, -2.89, 2.48], "Si19": [-1.71, -1.55, 3.78], "Si28": [-0.28, -2.86, 5.12]}}, "run_times": ["r²SCAN relaxation in our DFT code (289 atoms): 156 s on 16 vCPUs (AMD EPYC).", "r²SCAN single point with a search for lower states in our DFT code, 5 runs (289 atoms): 184 to 382 s each on 32 vCPUs (AMD EPYC).", "sketches of the reaction's routes from a model of springs: 3 s on 2 vCPUs (AMD EPYC).", "searches for saddles and their ends with a learned potential, and not DFT (289 atoms): 25 s on one shared H100.", "r²SCAN single point in our DFT code, 4 runs (289 atoms): 126 to 174 s each on 16 vCPUs (AMD EPYC).", "r²SCAN relaxation of a reaction's end in our DFT code, 9 runs (289 atoms): 147 to 699 s each on 16 vCPUs (AMD EPYC).", "r²SCAN elastic band in our DFT code, 2 runs (289 atoms): 1,492 to 2,604 s each on 32 vCPUs (AMD EPYC).", "HSE06 relaxation in our DFT code (289 atoms): 481 s on 32 vCPUs (AMD EPYC).", "HSE06 single point with a search for lower states in our DFT code, 3 runs (289 atoms): 71 to 96 s each on one H100.", "HSE06 relaxation of a reaction's end in our DFT code, 2 runs (289 atoms): 23 to 34 s each on one H100.", "HSE06 relaxation of a reaction's end in our DFT code (289 atoms): 41 s on one H200.", "HSE06 elastic band in our DFT code (289 atoms): 533 s on one H100.", "HSE06 single point with a search for lower states in our DFT code, 2 runs (289 atoms): 70 to 75 s each on one H200.", "HISS single point with a search for lower states in our DFT code, 5 runs (289 atoms): 78 to 129 s each on one H200."]}